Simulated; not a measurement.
{"title": "The residual resistivity of amorphous LaSi2", "composition, at.%": {"La": 33.3, "Si": 66.7}, "the perfect crystal": "LaSi2 (ThSi2 type), I4_1/amd (141)", "series": ["The residual resistivity of amorphous La–Si", "The residual resistivity of LaSi2 (ThSi2 type) as it loses its order", "The residual resistivity of amorphous silicides"], "method": "The Kubo–Greenwood formula, summed by our own script on the levels and velocities of plane-wave PAW DFT in VASP 6.6.1, in r²SCAN, PBEsol and LDA, all on structures that PBEsol relaxed at 400 eV on 2×2×2 k-points. Each method has one self-consistent run on each cell, on 8 other inequivalent k-points, at 400 eV, with a Gaussian smearing of 0.1 eV and the PBE PAW datasets Si and La. The runs have no spin, and no moments were tried. A periodic cell conducts perfectly by itself, so each one's conductivity, as a mean over directions, was summed with an added scattering rate η of 0.1 to 0.5 eV (a Lorentzian's half width), and fitted to 1/(ρ + aη) + cη. The result is the cells' mean ρ, and the extrapolation is our own. The atoms are at rest, so it leaves out phonons, as well as grain boundaries, surfaces, spin–orbit coupling and localisation beyond the cell.", "structures found by": "Three glasses of 141 atoms in a cube were quenched on the learned potential PET-MAD-XS, which has no spin, with every mass set to 40 u. Each random packing was held at 3200 K for 4 ps, cooled to 960 K at a fixed volume, in 20 ps, and then further at zero pressure. The learned potential PET-MAD relaxed its atoms, and PBEsol then relaxed those and its volume. That is a far faster quench than any real one, and a deposited film may be less dense, differently ordered, partly crystalline or of several phases.", "our tests": "We haven't tested the size of the glass's cell, or the speed of its quench.", "lab check": "This method missed its lab check on glasses. r²SCAN (or PBEsol, for one with moments) was off by a factor of 1.5 on average, where our limit for passing is 1.35, against the measured resistivities of 14 amorphous alloys of transition metals with Si, Al or N. It was too low for 12 of them, and sevenfold too low for the richest in Si. It also put two of Ti with Si in the wrong order, among three pairs that differ only in composition. All were of two elements, only one had N, and none had Cu, Ru, Rh, Ir, B, C, O or two transition metals.", "doubts": ["In our lab check, glasses with 65% of Si or more came out too low, by up to sevenfold."], "results": {"r²SCAN": {"the residual resistivity, in µΩ·cm": 264, "the same from each cell alone, µΩ·cm": [281, 237, 275], "the same from η of 0.2 to 0.6 eV, µΩ·cm": 260, "states at the Fermi level, per eV and atom": 0.4, "the perfect crystal's states there": 0.51, "energy over the perfect crystal, eV per atom": 0.247}, "PBEsol": {"the residual resistivity, in µΩ·cm": 227, "the same from each cell alone, µΩ·cm": [241, 204, 236], "the same from η of 0.2 to 0.6 eV, µΩ·cm": 224, "states at the Fermi level, per eV and atom": 0.46, "the perfect crystal's states there": 0.55, "energy over the perfect crystal, eV per atom": 0.254}, "LDA": {"the residual resistivity, in µΩ·cm": 228, "the same from each cell alone, µΩ·cm": [242, 204, 236], "the same from η of 0.2 to 0.6 eV, µΩ·cm": 225, "states at the Fermi level, per eV and atom": 0.47, "the perfect crystal's states there": 0.56, "energy over the perfect crystal, eV per atom": 0.256}}, "the methods' range, as % of their mean": 15, "each element's rough share of the states at the Fermi level within the atoms' spheres, in r²SCAN, %": {"La": 62, "Si": 38}, "the relaxed cells, in PBEsol": {"density, g/cm³": 4.81, "the perfect crystal's density, g/cm³": 5.14, "swelling over the perfect crystal with as many atoms, % by volume (unsure by 0.5 points or more)": 6.8, "shortest and typical distance from an atom of the first element to the nearest of the second, Å": {"La–La": [3.31, 3.74], "La–Si": [2.83, 2.97], "Si–Si": [2.28, 2.37]}}, "the first cell": {"vectors, Å": [[14.711, 0.0, 0.0], [0.0, 14.711, 0.0], [0.0, 0.0, 14.711]], "atoms, Å": [["Si", 5.44, 11.64, 0.84], ["Si", 5.3, 13.69, 6.93], ["Si", 4.63, 7.24, 5.33], ["Si", 14.59, 8.51, 13.61], ["Si", 14.69, 3.34, 12.18], ["Si", 0.96, 10.27, 12.33], ["Si", 9.59, 9.06, 12.54], ["Si", 6.26, 5.58, 5.02], ["Si", 6.78, 5.91, 2.62], ["Si", 8.45, 5.95, 12.78], ["Si", 9.66, 3.41, 1.59], ["Si", 0.11, 14.07, 1.85], ["Si", 6.4, 4.93, 12.11], ["Si", 2.25, 4.0, 4.76], ["Si", 2.1, 10.34, 3.57], ["Si", 1.7, 2.69, 10.59], ["Si", 5.21, 6.34, 13.51], ["Si", 1.27, 7.83, 0.72], ["Si", 10.98, 4.5, 8.56], ["Si", 14.56, 5.59, 6.76], ["Si", 5.72, 0.82, 0.31], ["Si", 3.48, 10.65, 14.53], ["Si", 2.17, 3.02, 8.31], ["Si", 11.13, 6.69, 3.6], ["Si", 10.12, 11.18, 13.73], ["Si", 12.96, 0.15, 5.5], ["Si", 8.25, 9.13, 1.82], ["Si", 3.82, 6.28, 7.3], ["Si", 5.53, 2.78, 11.98], ["Si", 12.7, 8.43, 9.55], ["Si", 6.85, 10.82, 2.64], ["Si", 7.4, 5.61, 10.1], ["Si", 14.21, 6.85, 8.78], ["Si", 11.12, 12.89, 10.36], ["Si", 14.52, 12.07, 10.78], ["Si", 12.69, 13.06, 1.19], ["Si", 5.81, 12.84, 9.28], ["Si", 0.75, 3.1, 6.35], ["Si", 12.18, 10.94, 0.14], ["Si", 2.86, 9.24, 1.59], ["Si", 11.37, 7.67, 13.37], ["Si", 3.27, 14.67, 6.15], ["Si", 6.14, 3.66, 3.59], ["Si", 10.56, 14.0, 1.98], ["Si", 0.55, 7.08, 2.82], ["Si", 6.09, 10.38, 9.37], ["Si", 14.23, 2.54, 1.72], ["Si", 7.04, 14.2, 5.3], ["Si", 1.5, 3.65, 2.59], ["Si", 12.28, 5.75, 14.66], ["Si", 1.81, 12.7, 3.02], ["Si", 8.21, 9.82, 14.29], ["Si", 3.36, 5.0, 13.8], ["Si", 9.49, 0.03, 10.55], ["Si", 11.54, 4.79, 2.12], ["Si", 10.73, 5.32, 12.74], ["Si", 7.0, 4.0, 8.35], ["Si", 9.19, 3.4, 7.54], ["Si", 14.65, 9.36, 3.65], ["Si", 5.88, 2.35, 9.71], ["Si", 2.86, 13.98, 11.99], ["Si", 12.85, 13.04, 6.99], ["Si", 1.66, 1.63, 1.16], ["Si", 7.7, 12.9, 3.41], ["Si", 9.62, 13.25, 8.49], ["Si", 9.88, 10.18, 5.47], ["Si", 14.3, 14.14, 14.26], ["Si", 9.16, 8.55, 7.11], ["Si", 6.42, 11.06, 13.39], ["Si", 9.16, 3.75, 13.98], ["Si", 5.7, 13.8, 1.98], ["Si", 13.23, 2.4, 6.08], ["Si", 3.55, 8.57, 7.73], ["Si", 11.59, 1.56, 11.16], ["Si", 13.91, 9.72, 5.95], ["Si", 6.97, 2.0, 5.37], ["Si", 9.37, 1.8, 5.69], ["Si", 8.38, 9.5, 9.15], ["Si", 11.96, 9.61, 4.47], ["Si", 1.74, 4.91, 11.95], ["Si", 4.2, 9.03, 3.75], ["Si", 11.59, 3.98, 10.87], ["Si", 10.06, 1.14, 0.55], ["Si", 1.51, 6.67, 10.06], ["Si", 5.12, 9.6, 6.11], ["Si", 0.25, 11.72, 6.93], ["Si", 13.11, 13.4, 9.32], ["Si", 7.94, 1.42, 14.04], ["Si", 4.28, 8.78, 9.94], ["Si", 1.05, 12.63, 12.89], ["Si", 1.86, 12.91, 9.95], ["Si", 1.8, 5.41, 8.02], ["Si", 1.7, 12.96, 5.43], ["Si", 3.27, 3.62, 1.0], ["La", 5.6, 8.48, 0.84], ["La", 3.63, 0.5, 9.33], ["La", 7.9, 1.16, 2.67], ["La", 11.73, 1.75, 3.28], ["La", 10.14, 13.49, 5.4], ["La", 13.83, 4.75, 4.06], ["La", 2.95, 2.08, 13.2], ["La", 8.68, 3.01, 11.09], ["La", 6.47, 7.36, 7.87], ["La", 3.35, 11.56, 7.67], ["La", 9.06, 4.59, 4.44], ["La", 1.6, 7.76, 5.59], ["La", 12.49, 10.17, 12.0], ["La", 13.63, 12.3, 4.12], ["La", 0.83, 9.58, 9.28], ["La", 6.73, 8.32, 11.72], ["La", 4.15, 4.88, 10.09], ["La", 0.91, 1.02, 4.12], ["La", 2.7, 7.82, 12.6], ["La", 8.04, 13.1, 0.21], ["La", 6.29, 3.91, 0.4], ["La", 4.62, 3.38, 6.52], ["La", 2.98, 13.66, 0.38], ["La", 11.34, 1.14, 8.13], ["La", 12.14, 2.88, 13.91], ["La", 9.34, 6.57, 0.94], ["La", 3.57, 6.0, 2.83], ["La", 7.47, 11.42, 6.86], ["La", 8.42, 11.79, 10.99], ["La", 11.32, 13.89, 13.34], ["La", 4.01, 11.3, 11.6], ["La", 0.47, 10.92, 0.74], ["La", 13.91, 3.77, 9.02], ["La", 12.02, 7.3, 6.62], ["La", 6.28, 14.66, 11.94], ["La", 10.07, 7.06, 10.19], ["La", 7.44, 8.31, 4.44], ["La", 12.77, 8.23, 1.52], ["La", 0.54, 0.21, 7.61], ["La", 13.61, 6.33, 11.76], ["La", 10.18, 11.1, 2.45], ["La", 11.32, 10.74, 8.13], ["La", 14.6, 0.35, 11.38], ["La", 4.56, 12.16, 4.27], ["La", 4.17, 1.57, 3.08], ["La", 7.59, 0.63, 8.1], ["La", 0.54, 5.03, 0.1]]}, "run_times": ["melting and quenching, on the learned potential PET-MAD-XS, 3 runs (141 atoms): 686 to 1,151 s each on 4 vCPUs (AMD EPYC, Intel Xeon).", "relaxations with the learned potential PET-MAD, and not DFT, 4 runs (141 to 192 atoms): 19 to 38 s each on 4 vCPUs (AMD EPYC, Intel Xeon).", "PBEsol relaxation, in VASP, 8 runs (141 to 192 atoms): 779 to 5,063 s each on 32 vCPUs (AMD EPYC, Intel Xeon).", "r²SCAN single point with optical matrix elements, in VASP, 6 runs (141 to 192 atoms): 3,900 to 32,445 s each on 32 vCPUs (AMD EPYC, Intel Xeon).", "PBEsol single point with optical matrix elements, in VASP, 6 runs (141 to 192 atoms): 1,237 to 3,656 s each on 32 vCPUs (AMD EPYC, Intel Xeon).", "LDA single point with optical matrix elements, in VASP, 6 runs (141 to 192 atoms): 957 to 4,412 s each on 32 vCPUs (AMD EPYC, Intel Xeon).", "single point with optical matrix elements, in VASP, with no result as it passed its time limit: 36,004 s on 32 vCPUs (AMD EPYC)."]}